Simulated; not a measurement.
{"formula": "Bi2O2Te", "space_group": "I4/mmm", "property": "a calculation that gave no result", "of": {"calculation": "a search for hops corrected by DFT", "settings": {"ion": "Bi", "by": "interstitial", "directions": 1}}, "method": {"name": "a search for hops corrected by DFT, for the crystal as relaxed in r²SCAN", "program": "UPET 0.3.1, and the DFT code"}, "notes": ["The remaining notes are on the crystal's structure and ground state.", "Without spin–orbit coupling, the gap in r²SCAN of a compound of Pb, Bi or Po can be far wider than the real one, as it is in PbTe and Bi₂Te₃.", "With spin–orbit coupling a gap in r²SCAN is usually too narrow, so it needn't be nearer the real one than the gap without."], "structure": {"cell": {"a": 3.989, "c": 12.79}, "sites": [["Bi", "4e", 0, 0, 0.3458], ["O", "4d", 0, 0.5, 0.25], ["Te", "2a", 0, 0, 0]], "relaxed_in": "r²SCAN", "starting_structure": "a calculated one from the Materials Project"}, "ground_state": {"method": "r²SCAN", "program": "dft", "energy_above_hull_meV_per_atom": 0, "magnetic_order": "none"}, "notes_on_the_results": {"notes": ["No barrier is given for interstitial Bi, since DFT didn't settle the saddle in 10 steps from the learned potential's structure. The search ran in the learned potential PET-MAD, in a supercell of 45 atoms that repeats every 10.6 Å, with the crystal's lattice held. The interstitial is made by adding Bi³⁺, against a uniform background charge. The crystal's gap is too narrow to tell whether the interstitial keeps that charge, or passes some of it to the bands. As the potential relaxes it in this supercell, without DFT, the interstitial can rest in several forms. Form A is a pair of Bi atoms 2.86 Å apart that share one Bi site. Form B, which is 0.28 eV higher, is at (0.00, 0.50, 0.00), with 2 Te at 2.83 Å and 2 O at 3.36 Å. Form C, which is 0.71 eV higher, is at (0.36, 0.50, 0.38), with 1 O at 2.48 Å and 1 Te at 2.70 Å (1 atom of Te has moved 1.1 Å). In r²SCAN, form A is the lowest, and form B is 0.81 eV higher. Energies are counted from the interstitial's lowest form, and the potential's values, in the same supercell, are in brackets. Those, and the lengths of the hops, come from structures that the potential relaxed and DFT didn't. The interstitial's hops calculated in r²SCAN are one from form A to form B, in which 2 atoms move together, by 2.03 and 1.30 Å, with its saddle at 1.37 eV (0.77); one from form B to form B, of 2.77 Å along ⟨110⟩, at 1.40 eV (0.81); one from form C to form B, of 2.52 Å, at 1.98 eV (0.92). DFT's steps broke off before they had settled the saddle at 1.98 eV, so that energy is only the last step's, and is no result. The potential's own energies, on structures that it relaxed and DFT didn't, give 0.77 eV in this supercell. Taken as they stand, DFT's give a path in the ab plane at 1.37 eV. That figure comes from a run that broke down, so it is no result. The potential's own figures are also in doubt, since the interstitial's forms shift against each other by 0.16 eV between supercells of 45 and 270 atoms. Within one search, any second potential only recalculates the energies, with no atom moved, and its figures aren't given here."]}, "run_times": {"this_calculation": ["The learned potential PET-MAD, relaxations and nudged elastic bands for an interstitial's hops (46 atoms, at least 7 paths, minima and saddles relaxed again with 271 atoms): 10 min on 16 vCPUs (Intel Xeon).", "The learned potential PET-MAD, finite-difference Hessian to precondition DFT's steps, 5 runs (46 atoms): 26 to 38 s each on 4 vCPUs (Intel Xeon), summing to 2.5 min.", "r²SCAN single point, 25 runs (46 atoms, 4 k-points, charged cell): 26 to 74 s each on 4 vCPUs (AMD EPYC), summing to 23 min.", "Together these used 4.4 vCPU-hours."]}}